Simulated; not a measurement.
{"title": "Diffusion of Li through V₂N, by V vacancies", "series": ["Guests in V₂N, on the V site", "Li in conducting nitrides, on a metal's site"], "method": "Plane-wave PAW DFT in our DFT code, in a neutral periodic cell of the ideal crystal, of fixed size, at 0 K, with no zero-point energy or spin–orbit coupling. The learned potential PET-MAD-S 1.6 proposed starting structures, and gives none of the values. r²SCAN relaxed them with quicker settings: a 2×2×2 k-mesh, a smearing of 0.2 eV, coarser grids, larger cores for a host's late metals, and plane waves that fade out around 390 eV. r²SCAN's energies are single points at those structures, on a 6×6×6 mesh (interpolated from a coarser one) with that cutoff at 510 eV and a search for lower electronic and magnetic states, and are extrapolated from a smearing of 0.1 eV to none. PBEsol, RPBE and optB86b-vdW gave single points on the coarse mesh, with spin only where r²SCAN has moments and with those structures stretched to each one's own lattice, and take r²SCAN's correction for the mesh.", "search": "The potential found 23 forms and tried 83 paths between them. r²SCAN then made 21 relaxations, screened the saddles that could matter by single points, and made 22 climbing-image elastic bands, from bent starts. No saddle's vibrations were calculated. The search allows one vacancy, within 5.0 Å of the guest, and at most one host atom on a wrong site, so it leaves out clusters of vacancies. This is diffusion through the perfect lattice, while in a real film grain boundaries are often much faster.", "definitions": "The migration barrier is the highest saddle of the lowest path found on which the guest can travel without end, over the defect's lowest form. The pair has to travel as a whole, so the vacancy must also get round the guest, or leave it and come back. A binding energy is positive where the two attract. The activation energies are the highest saddle over the lone guest on its site, with and without the cost of making the vacancy, and hold at low temperature while few guests are paired. But where a vacancy costs less than the binding energy, most guests on these sites are paired in equilibrium, so the one with equilibrium vacancies counts from the pair, and equals the migration barrier. Clusters aren't allowed for. A guest that prefers another sort of site has to pay that difference too. A removed host atom goes to a reservoir at either of two limits. Each is where the host meets that pure element (body-centred cubic V; N₂ gas) or, if that comes first, where the other element's vacancies cost nothing. Each method has its own limits, which are named as in r²SCAN. These are outer bounds, which ignore antisites, the host's other compounds and any that the guest would form. A relaxation volume is by how much the defect would swell the crystal at a fixed shape (which the bulk modulus also assumes), and directions are on the conventional cell's three axes.", "known_errors": "Against measurements, the main method's activation energies with equilibrium vacancies, taken at a pure element's chemical potential or midway between the two and not at these records' narrower limits, were 51% off on average (2.25 eV, and at worst 101% too high, for Mo in MoSi₂) for 10 cases in TiC, ZrC, NbC, NiAl, MoSi₂, TiSi₂, CoSi₂ and TiN, and 9 were too high. That misses our mark for the values. The other functionals erred alike. The cell's size and the search's limits explain a part. The rest, which wasn't tested, is probably that real samples are off stoichiometry, and diffuse by clusters of defects or along boundaries. So diffusion in a real film may be many decades faster. The barrier wasn't checked apart from the other terms. In tests, a final mesh 1.6 times as dense moved 9 barriers by 0.01 eV on average (0.4% of their size, and 0.03 eV at most), and 21 vacancies' formation energies by 0.03 eV on average (1.4% of their size, and 0.13 eV at most). Cells of twice the size moved 14 barriers by 0.09 eV on average (3.0% of their size, and 0.39 eV at most), and 12 vacancies' formation energies by 0.07 eV on average (2.3% of their size, and 0.29 eV at most). VASP in our DFT code's place moved 7 barriers by 0.01 eV on average (0.3% of their size, and 0.02 eV at most), and 4 vacancies' formation energies by 0.01 eV on average (0.3% of their size, and 0.02 eV at most). The search can miss a lower path or form. Of 53 routes that a test searched again, twice as hard and with other potentials, 4 ended with a saddle or a resting form over 0.1 eV lower, and 2 with one that much higher, by up to 23% of the barrier. Binding energies are less sure in proportion. The denser mesh moved 7 of them by 0.03 eV on average (9% of their size, and 0.06 eV at most), and the larger cells moved 10 by 0.04 eV (10%, and 0.14 eV at most).", "doubts": ["Some of these results are doubtful; see the notes after them."], "host": {"name": "V₂N", "structure": "ε-Fe₂N type, a hexagonal metal with half its octahedral holes filled", "space_group": "P-31m (162)", "r²SCAN lattice constants, Å": [4.876, 4.876, 4.515], "r²SCAN bulk modulus, GPa": 287, "supercell": "108 sites, at least 10.75 Å from their images", "formation energy, eV per atom": {"r²SCAN": -1.1, "PBEsol": -1.12, "RPBE": -0.85, "optB86b-vdW": -1.1}, "r²SCAN mean Bader charges, e": {"V": 0.89, "N": -1.79}, "r²SCAN chemical potentials, in eV from the pure elements'": {"V-rich": {"V": 0.0, "N": -3.29}, "N-rich": {"V": -1.64, "N": 0.0}}}, "values": {"migration barrier, eV": {"r²SCAN": 2.94, "PBEsol": 3.05, "RPBE": 2.85, "optB86b-vdW": 2.92}, "vacancy's formation energy, eV": {"against pure V": {"r²SCAN": 2.77, "PBEsol": 3.0, "RPBE": 2.48, "optB86b-vdW": 2.88}, "V-rich": {"r²SCAN": 2.77, "PBEsol": 3.0, "RPBE": 2.48, "optB86b-vdW": 2.88}, "N-rich": {"r²SCAN": 1.13, "PBEsol": 1.31, "RPBE": 1.21, "optB86b-vdW": 1.23}}, "activation energy with equilibrium vacancies, eV": {"V-rich": {"r²SCAN": 5.21, "PBEsol": 5.58, "RPBE": 4.89, "optB86b-vdW": 5.35}, "N-rich": {"r²SCAN": 3.57, "PBEsol": 3.9, "RPBE": 3.62, "optB86b-vdW": 3.7}}, "binding energy of the lowest pair, eV": {"r²SCAN": 0.49, "PBEsol": 0.47, "RPBE": 0.44, "optB86b-vdW": 0.46}, "activation energy at a fixed concentration of vacancies, eV": {"r²SCAN": 2.45, "PBEsol": 2.58, "RPBE": 2.41, "optB86b-vdW": 2.47}, "r²SCAN binding energy of a pair 4.51 Å apart, partly with the quicker settings, eV": -0.01, "the path's highest hop that moves the guest": {"in which": "the guest moves 2.69 Å", "its top over the lowest pair, eV": {"r²SCAN": 1.49, "PBEsol": 1.46, "RPBE": 1.34, "optB86b-vdW": 1.41}}, "directions": "That barrier is for travel within the (0 0 1) plane or any equivalent. A vacancy that goes further than 5.0 Å from the guest wasn't tried, and might open more directions at that barrier.", "migration barrier in all three dimensions (an upper bound), eV": {"r²SCAN": 3.04, "PBEsol": 3.12, "RPBE": 2.92, "optB86b-vdW": 2.98}, "agreement": "r²SCAN, PBEsol, RPBE and optB86b-vdW put the migration barrier from 2.85 to 3.05 eV, a spread of 7% of r²SCAN's value."}, "rates": {"about": "Each is log₁₀ of a rate in s⁻¹, as ν exp(−E/kT) with that functional's energy. ν is 5.9 THz, the frequency in a sine-shaped well of the limiting hop's r²SCAN height, length and mass. That leaves out the entropy and the number of equivalent hops, which can add two or more decades, and an error of 0.1 eV is 0.75 decades at 400 °C.", "one pair's passages over the highest saddle": {"100 °C": {"r²SCAN": -26.9, "PBEsol": -28.4, "RPBE": -25.7, "optB86b-vdW": -26.7}, "400 °C": {"r²SCAN": -9.2, "PBEsol": -10.1, "RPBE": -8.6, "optB86b-vdW": -9.1}, "800 °C": {"r²SCAN": -1.0, "PBEsol": -1.6, "RPBE": -0.6, "optB86b-vdW": -1.0}}}, "the lowest form, in r²SCAN": {"form": "The guest is on a site of V, 0.05 Å from its centre. Empty site: V (2.8 Å from the guest).", "guest's nearest atoms' distances, Å": {"N": [1.96, 1.97, 1.97]}, "guest's Bader charge, e": 0.85, "guest's Bader volume, Å³": 2.9, "guest's moment, μB": 0.0, "relaxation volume, Å³": -4.0, "atoms around the guest (x y z from it, Å)": "N -0.78 1.35 1.18; N 1.64 -0.01 -1.10; N -0.81 -1.42 -1.10; V 0.80 -1.39 -2.23; V 0.87 1.38 -2.27; V -1.63 -0.07 -2.27; V 2.44 1.39 0.03; V -2.42 -1.42 0.03; V 0.85 1.40 2.29; V 0.01 2.81 0.08; V -1.64 -0.03 2.29; V -2.44 1.40 0.08; V 2.46 -1.40 0.04; V -0.02 -2.83 0.04; N 1.60 -2.77 1.14; N 1.62 2.80 -1.10; N -3.23 -0.01 -1.10"}, "the highest saddle, in r²SCAN": {"on a hop in which": "an atom of V moves 2.86 Å", "that atom's nearest atoms' distances, Å": {"N": [1.87, 2.05], "Li": [2.36]}, "guest's nearest atoms' distances, Å": {"N": [1.9, 1.95, 2.01], "V": [2.36]}, "guest's Bader charge, e": 0.83, "guest's Bader volume, Å³": 2.6, "guest's moment, μB": 0.01, "relaxation volume, Å³": -2.3, "atoms around the guest (x y z from it, Å)": "N -0.72 -1.52 -0.87; N 1.75 -0.08 -0.87; N -0.63 1.21 1.47; V 0.81 -0.03 2.22; V -1.54 -0.16 -2.03; V 1.00 1.31 -2.02; V 0.92 -1.48 -1.96; V -2.35 1.30 0.35; V 0.16 2.67 0.43; V -2.32 -1.51 0.29; V 0.11 -2.86 0.33; V 2.59 1.28 0.25; V 2.49 -1.46 0.35; V -1.63 -0.11 2.52; N -3.13 -0.09 -0.82; N 1.74 2.71 -0.81; N -0.69 1.30 -3.09"}, "path": {"about": "Energies here are r²SCAN's with the quicker settings, over form A, which is the lowest with the final ones. These hops can be repeated without end, and each round advances the guest by 2.44 Å along [1 0 0] on average.", "forms": {"A": {"energy, eV": 0.0, "form": "The guest is on a site of V, 0.05 Å from its centre. Empty site: V (2.8 Å from the guest)."}, "B": {"energy, eV": 0.76, "form": "The guest is on a site of V, 0.04 Å from its centre. Empty site: V (2.7 Å from the guest)."}}, "hops": [{"from": "A", "to": "B", "in which": "an atom of V moves 2.86 Å", "top, eV": 3.04}, {"from": "B", "to": "B", "in which": "the guest moves 2.69 Å", "top, eV": 1.5}, {"from": "B", "to": "A", "in which": "an atom of V moves 2.86 Å", "top, eV": 3.04}, {"from": "A", "to": "A", "in which": "the guest moves 2.82 Å", "top, eV": 0.87}]}, "notes_on_the_results": {"doubts": ["The final run for the highest saddle fell 0.11 eV into another electronic or magnetic state, and the atoms weren't relaxed again."]}, "run_times": ["r²SCAN relaxation of the perfect supercell, in our DFT code (108 atoms): 55 s on 16 vCPUs (AMD EPYC).", "r²SCAN single points at the full cutoff, on the fine mesh with a search for lower electronic states, and on the coarse mesh, in our DFT code, 2 runs (107 to 108 atoms): 657 to 684 s each on 16 vCPUs (AMD EPYC).", "single points in PBEsol, RPBE, optB86b-vdW, in our DFT code, 2 runs (107 to 108 atoms): 103 to 105 s each on 8 vCPUs (AMD EPYC).", "relaxations of a reference crystal or molecule in each functional, in our DFT code, 8 runs (1 to 9 atoms): 4 to 49 s each on 8 vCPUs (AMD EPYC).", "a search for forms and paths with the learned potential PET-MAD-S 1.6, which only proposes structures (107 atoms): 559 s on 8 vCPUs (Intel Xeon).", "a stretch of the search for the lowest path, which is many r²SCAN relaxations and elastic bands, in our DFT code (107 atoms): 377 s on one H100.", "r²SCAN single points at the full cutoff, on the fine mesh with a search for lower electronic states, and on the coarse mesh, in our DFT code, 7 runs (107 to 108 atoms): 34 to 78 s each on one H100.", "single points in PBEsol, RPBE, optB86b-vdW, in our DFT code, 2 runs (107 to 108 atoms): 10 to 100 s each on one H100.", "a search for single sites' forms with the learned potential PET-MAD-S 1.6, which only proposes structures, 2 runs (107 to 108 atoms): 158 to 533 s each on 4 vCPUs (AMD EPYC).", "r²SCAN relaxations of one site, in our DFT code, 2 runs (107 to 108 atoms): 78 to 436 s each on 8 vCPUs (AMD EPYC, AMD EPYC 9755)."]}